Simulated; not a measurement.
{"formula": "Na4TaNb3N8", "space_group": "R-3m", "property": "refractive index and optical absorption", "method": {"name": "r²SCAN by independent particles, moved to HSE06's gap, without excitons, local fields, phonons or spin–orbit coupling", "program": "dft", "known_error": "In our tests on 54 crystals with direct gaps over 1.2 eV, it missed the refractive index measured below the gap by 3% on average, while Abbe numbers were about a quarter too high, and absorption near the edge was often only half the measured."}, "notes": ["The onsets share the error of HSE06's gap. In our tests on 150 semiconductors to which it gave 1 to 4 eV, HSE06 missed the measured gap by 0.3 eV on average, and was up to about 1 eV too narrow in ionic ones.", "The remaining notes are on the crystal's structure and ground state.", "The gap in r²SCAN is typically 20 to 30% too narrow, by our tests."], "caution": "Some of these results are doubtful; see the notes after them.", "values": {"refractive_index_at_long_wavelengths": 2.9, "electronic_permittivity": 8.38, "refractive_index_at_589_nm": 3.42, "refractive_index_at_589_nm_by_polarisation": {"across c": 3.76, "along c": 2.6}, "birefringence_at_long_wavelengths": 0.723, "birefringence_at_589_nm": 1.167, "abbe_number": null, "onset_of_direct_absorption_at_1_per_μm_eV": 2.14, "onset_above_band_gap_eV": 0.2, "onset_of_direct_absorption_at_10_per_μm_eV": 2.37, "direct_absorption_at_589_nm_per_μm": 0.85, "efficiency_of_an_ideal_solar_cell_0.5_μm_thick_by_direct_absorption_percent": 19.5}, "structure": {"cell": {"a": 6.25, "c": 16.888}, "sites": [["Na", "3a", 0, 0, 0], ["Na", "9e", 0.5, 0, 0], ["Ta", "3b", 0, 0, 0.5], ["Nb", "9d", 0.5, 0, 0.5], ["N", "6c", 0, 0, 0.2311], ["N", "18h", 0.1661, 0.8339, 0.5645]], "relaxed_in": "r²SCAN", "starting_structure": "a calculated one from the Alexandria database"}, "ground_state": {"method": "r²SCAN", "program": "dft", "energy_above_hull_meV_per_atom": 10, "magnetic_order": "none"}, "notes_on_the_results": {"notes": ["Every transition is moved up by 0.60 eV, which makes the least direct gap 1.94 eV, as in HSE06. That is also its band gap. The calculated cell is nearly 4 copies of a smaller one, whose bands it folds together, so the least direct gap here may be an indirect gap of that smaller cell.", "The transition across r²SCAN's least direct gap, at Γ in this cell's folded zone, is weak: its Kane energy 2|p|²/m is 0.22 eV, as a mean over polarisations (0.34 across c and 0.00 along c). Several states lie at each end, and the Kane energy is summed over those at one end. The first transition at that point whose mean Kane energy is 1 eV or more lies 0.40 eV higher.", "Some polarisation reaches 1 per μm at 2.08 eV, and at 2.82 eV all of them do, a spread of 0.74 eV. By axis, it is first reached at 2.08 eV across c and 2.82 eV along c.", "Up to 9 eV, the mean ε₂, smoothed by 0.1 eV, has peaks of 13 at 3.6 eV, 7.8 at 5.3 eV and 8.4 at 7.5 eV.", "Light of 589 nm lies above the direct gap, so the index there is the real part of a complex one, which we haven't tested and which can change fast with the wavelength. The mean index rises by 0.3226 from 656 to 486 nm, for an Abbe number of 7.5, which doesn't count, since the crystal absorbs at or near those wavelengths.", "Sunlight (AM1.5G) offers 16.0 mA/cm² above the band gap of 1.94 eV, of which a film 500 nm thick on a mirror, with no reflection at its front, absorbs 12.9. With only the radiative loss of a perfect absorber with that gap, a film's efficiency would be 19.5%.", "Spin–orbit coupling, which is left out, narrows the band gap by 0.05 eV, and may move the onsets by as much."]}, "run_times": {"this_property": ["HSE06 single point with band energies (16 atoms, 108 k-points, bands at 3 k-points): 49 s on 16 vCPUs (Intel Xeon).", "r²SCAN single point with independent-particle optics (16 atoms, 108 k-points, 128 bands, k·p interpolation between the k-points): 68 s on 4 vCPUs (Intel Xeon).", "r²SCAN single point with independent-particle optics (16 atoms, 108 k-points, 1 k-point for the optics, 41 empty bands): 17 s on 4 vCPUs (Intel Xeon).", "Together these used 19 vCPU-minutes."]}}